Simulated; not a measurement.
{"subject": "Segregation of Cu to the coincidence interface of Ru(0001) with N-terminated WC-type TaN(0001)", "series": ["Guests at the coincidence interface of Ru(0001) with N-terminated WC-type TaN(0001), in which the guest changes", "Cu at the interfaces of Ru (hcp), in which the other material or the faces that meet changes"], "method": "Plane-wave PAW r²SCAN in our DFT code, at a cutoff of 510 eV, with no spin–orbit coupling, zero-point energy or entropy. The periodic cell has 187 sites and one guest for every 1.01 nm² of the interface, 10.8 Å from its images. Its size is fixed, and its second interface, whose atoms are held, is 12.3 Å away across the Ru. The learned potential PET-MAD proposed forms at the interface from 27 starts. r²SCAN relaxed 7 of those forms, mostly the likeliest to be lowest. The perfect crystal, in a cell of 96 sites, was searched likewise. The starts had the guest both on sites and in holes, and an atom that it replaces goes to the perfect crystal. A guest beside a vacancy wasn't tried, and a large one may lie lower there. Nor was it tried on the sites of the TaN or inside that, where it may lie lower. Relaxations ran to 0.015 eV/Å, looser than the program's default, on 4 k-points with a Gaussian smearing of 0.25 eV. Each energy is a single point on 25 k-points, at a smearing of 0.15 eV, with a search for lower electronic states, extrapolated to no smearing. In those the program solves a few k-points and interpolates to the rest, which isn't its default, and the search's trials take a coarser mesh. The other cells' meshes are about as dense. The other methods are such single points on r²SCAN's lowest structures, scaled to their own volume of Ru: PBEsol (480 eV, lengths × 0.9954) and RPBE (480 eV, lengths × 1.0116). Neighbours are an element's atoms up to 1.25 times as far as its nearest. A segregation energy is a form's energy less that of the guest's lowest form in the perfect crystal, so a negative one means that the interface binds it. Whether the guest would dissolve or precipitate isn't tested.", "known_errors": "In our tests on 6 cases at interfaces, twice the area moved the lowest segregation energy by 0.04 eV on average (8% of the mean size, and at most 0.11 eV), and the change in the work of separation by 0.07 eV on average (8% of the mean size, and at most 0.18 eV). Harder searches on other potentials found a form over 0.05 eV lower, in the bulk or at the interface, in none of 20 random cases, and on the faces in 4 of 20. None of those tests had a compound wire or SiO2. ", "lab_check": "Too few measurements could be compared to pass or fail our segregation energies at interfaces. Against the only one, a loosely measured enthalpy at Al's interface with Al₂O₃, r²SCAN bound the guest too weakly, by 57% of the measured size.", "clean_interface": {"method": "r²SCAN", "surface_cells_of_wire_and_partner": [16, 13], "angle_between_their_shortest_lattice_vectors_deg": 13.9, "wire_strain_percent": 0, "partner_principal_strains_percent": [2.2, 2.2], "wire_thickness_A": 12.3, "partner_thickness_A": 10.0, "wire_atoms_in_a_full_layer": 16, "wire_atoms_added_at_the_interface": 0, "wires_outer_layers": [{"atoms": 16, "spacing_from_the_partners_first_layer_A": 1.81}], "pairs_across_the_interface": {"Ru-N": {"shortest_A": 1.97, "within_2.6_A": {"pairs_per_nm2": 18.7, "mean_A": 2.11}}, "Ru-Ta": {"shortest_A": 2.98, "within_3.79_A": {"pairs_per_nm2": 35.5, "mean_A": 3.43}}}, "work_of_separation_J_m2": 3.05, "work_of_parting_one_layer_within_the_wire_J_m2": 5.81, "found_by": "learned potentials' searches over translations and the number of the wire's atoms, with the lowest forms relaxed in r²SCAN. The orientation and termination were chosen, and the interface was kept sharp."}, "in_the_perfect_crystal": [{"form": "in place of Ru", "r²SCAN": {"site_without_the_guest": {"neighbours": "12 Ru at a mean 2.67 Å", "Voronoi_volume_A3": 13.5}, "guest_to_neighbours_A": {"Ru": [2.65, 2.65, 2.65, 2.65, 2.65, 2.65, 2.71, 2.71, 2.71, 2.71, 2.71, 2.71]}, "guest_Voronoi_volume_A3": 13.6, "largest_move_of_the_host_A": 0.02, "guest_Bader_charge_e": 0.07}}], "at_the_interface": [{"form": "in place of Ru, 0.9 Å from the plane", "such_places_per_nm2": 2.96, "r²SCAN": {"site_without_the_guest": {"neighbours": "1 N at a mean 2.12 Å and 9 Ru at a mean 2.69 Å", "Voronoi_volume_A3": 12.8}, "guest_to_neighbours_A": {"N": [2.12, 2.6], "Ru": [2.62, 2.66, 2.66, 2.67, 2.69, 2.72, 2.74, 2.82, 2.86]}, "guest_Voronoi_volume_A3": 12.9, "largest_move_of_the_host_A": 0.08, "guest_Bader_charge_e": 0.33}}, {"form": "in place of Ru, 0.9 Å from the plane", "such_places_per_nm2": 2.96, "r²SCAN": {"site_without_the_guest": {"neighbours": "1 N at a mean 2.17 Å and 9 Ru at a mean 2.65 Å", "Voronoi_volume_A3": 12.7}, "guest_to_neighbours_A": {"N": [2.15, 2.67], "Ru": [2.58, 2.62, 2.63, 2.64, 2.68, 2.72, 2.73, 2.75, 2.8]}, "guest_Voronoi_volume_A3": 12.8, "largest_move_of_the_host_A": 0.1, "guest_Bader_charge_e": 0.34}}, {"form": "in place of Ru, 0.8 Å from the plane (the tightest site)", "such_places_per_nm2": 2.96, "r²SCAN": {"site_without_the_guest": {"neighbours": "2 N at a mean 2.23 Å, 9 Ru at a mean 2.69 Å and 3 Ta at a mean 3.49 Å", "Voronoi_volume_A3": 12.6}, "guest_to_neighbours_A": {"N": [2.25, 2.25], "Ru": [2.63, 2.64, 2.64, 2.66, 2.66, 2.7, 2.76, 2.78, 2.84], "Ta": [3.01, 3.71, 3.72]}, "guest_Voronoi_volume_A3": 12.8, "largest_move_of_the_host_A": 0.09, "guest_Bader_charge_e": 0.34}}, {"form": "in place of Ru, 0.9 Å from the plane", "such_places_per_nm2": 2.96, "r²SCAN": {"site_without_the_guest": {"neighbours": "1 N at a mean 1.99 Å and 9 Ru at a mean 2.66 Å", "Voronoi_volume_A3": 12.8}, "guest_to_neighbours_A": {"N": [1.94], "Ru": [2.6, 2.6, 2.63, 2.65, 2.67, 2.7, 2.75, 2.79, 2.83]}, "guest_Voronoi_volume_A3": 12.9, "largest_move_of_the_host_A": 0.16, "guest_Bader_charge_e": 0.31}}, {"form": "in place of Ru, 0.9 Å from the plane", "such_places_per_nm2": 2.96, "r²SCAN": {"site_without_the_guest": {"neighbours": "1 N at a mean 2.00 Å and 9 Ru at a mean 2.66 Å", "Voronoi_volume_A3": 12.8}, "guest_to_neighbours_A": {"N": [1.93], "Ru": [2.61, 2.62, 2.67, 2.69, 2.7, 2.72, 2.72, 2.74, 2.8]}, "guest_Voronoi_volume_A3": 12.9, "largest_move_of_the_host_A": 0.09, "guest_Bader_charge_e": 0.31}}, {"form": "in place of Ru, 1.0 Å from the plane", "such_places_per_nm2": 0.99, "r²SCAN": {"site_without_the_guest": {"neighbours": "1 N at a mean 1.97 Å and 9 Ru at a mean 2.65 Å", "Voronoi_volume_A3": 12.6}, "guest_to_neighbours_A": {"N": [1.88]}, "guest_Voronoi_volume_A3": 12.8, "largest_move_of_the_host_A": 0.04, "guest_Bader_charge_e": 0.3}}, {"form": "in place of Ru, 3.0 Å from the plane (the roomiest site)", "such_places_per_nm2": 2.96, "r²SCAN": {"site_without_the_guest": {"neighbours": "12 Ru at a mean 2.67 Å", "Voronoi_volume_A3": 13.5}, "guest_to_neighbours_A": {"Ru": [2.63, 2.67, 2.67, 2.67, 2.68, 2.68, 2.68, 2.69, 2.69, 2.69, 2.7, 2.73]}, "guest_Voronoi_volume_A3": 13.7, "largest_move_of_the_host_A": 0.08, "guest_Bader_charge_e": 0.08}}], "lowest_form": {"second_code": "On the same structures and the relaxations' k-points, VASP's r²SCAN differs from our DFT code's by -0.004 eV, or 0.4% of the value."}, "cohesion": {"method": "The cell is parted between its two materials by 13 Å of vacuum, with a dipole correction, and relaxed. The change in the work of separation is the guest's energy on the faces less that in its lowest form at the interface (Rice and Wang's measure), so a positive one strengthens it and a negative one embrittles it. This is ideal brittle parting, with no plasticity, and it matters only as far as the guest gathers there. r²SCAN relaxed 3 of the potential's forms on the faces. The two materials stay joined at the cell's second interface.", "lab_check": "This sort missed its lab check, of the sign of a guest's effect on adhesion. With the guest in the lowest form that counted on either face, r²SCAN (in some cases r²SCAN+rVV10) had the right sign in 12 of 13 cases where it lowers a measured adhesion, and in 6 of 11 where it raises one (3 of 11 before we found values on oxides' faces unsound, and stopped counting them). With the guest kept on the wire's face those were 9 of 13 and 9 of 11. Most of the measurements are loose, and a bare face can be far more reactive than a real one.", "doubts": ["Some of these results are doubtful; see the notes after them."], "with_the_guest_on_the_face_of_the_wire": {"form": "in place of Ru, in the outermost plane of the face of Ru", "r²SCAN": {"site_without_the_guest": {"neighbours": "9 Ru at a mean 2.66 Å"}, "guest_to_neighbours_A": {"Ru": [2.66, 2.66, 2.67, 2.71, 2.71, 2.71, 2.71, 2.71, 2.71]}, "largest_move_of_the_host_A": 0.04, "guest_Bader_charge_e": 0.02, "change_in_work_function_eV": -0.04}, "change_in_work_of_separation_eV_per_guest": {"r²SCAN": 0.05, "PBEsol": -0.02, "RPBE": -0.01}, "at_this_coverage": {"r²SCAN": {"J_m2": 0.01, "percent_of_the_clean_work": 0.3}}}, "with_the_guest_on_the_face_of_the_other_material": {"form": "added, 1.0 Å beyond the outermost plane of the face of TaN", "r²SCAN": {"guest_to_neighbours_A": {"N": [1.99, 1.99, 1.99], "Ta": [2.74, 2.74, 2.74]}, "largest_move_of_the_host_A": 0.07, "guest_Bader_charge_e": 0.83, "change_in_work_function_eV": -0.72}, "change_in_work_of_separation_eV_per_guest": {"r²SCAN": 0.46, "PBEsol": 0.33, "RPBE": 0.51}, "at_this_coverage": {"r²SCAN": {"J_m2": 0.07, "percent_of_the_clean_work": 2.4}}}, "notes_on_the_results": {"doubts": ["So its faces are metastable, and the value of a guest that disturbs them is unsure by up to about 0.5 eV."]}}, "structure": {"about": "The lowest form at the interface, relaxed in r²SCAN, in Å, from the guest outwards. The interface is normal to z.", "cell": [[10.817, 0.0, 0.0], [-5.409, 9.368, 0.0], [-5.409, 3.123, 22.328]], "atoms": "Cu 0.00 0.00 0.00; N 1.27 -0.38 1.65; N -1.69 -1.08 1.65; Ru 1.29 -0.76 -2.14; N -0.86 1.79 1.77; Ru -1.39 -0.77 -2.14; Ru -0.06 1.56 -2.16; Ru 2.67 0.06 0.01; Ru -1.35 2.32 -0.07; Ru 1.32 -2.39 -0.01; Ru -1.47 -2.32 -0.02; Ru 1.39 2.45 -0.08; Ru -2.86 0.00 0.05; Ta -0.42 0.10 2.91; N 0.41 -3.26 1.66; N 2.03 2.51 1.80; Ru 2.64 1.56 -2.13; Ru -0.05 -3.10 -2.11; Ru -2.74 1.55 -2.11; Ta 1.65 -2.05 2.91; Ta 2.49 0.81 2.92; Ta 0.38 2.98 2.93; Ta -1.26 -2.76 2.91; N -3.72 1.07 1.70; Ru -0.04 0.01 -4.26; Ta -3.33 -0.60 2.93; Ta -2.52 2.29 2.93; N 4.16 0.32 1.71; N 1.23 -0.37 4.38; N 3.37 -2.52 1.79; Ru 3.99 -0.77 -2.13; Ru 3.94 -2.38 -0.10; Ru 2.64 -3.11 -2.16; Ru 1.30 3.92 -2.18; Ru -2.75 -3.11 -2.16; Ru -4.09 2.28 -0.10; Ru -4.10 -0.77 -2.14; Ru -1.40 3.92 -2.19; N -1.68 -1.08 4.39; N -0.85 1.79 4.41; Ru 2.65 0.01 -4.26; N -0.01 4.68 1.84; Ru 1.30 -2.34 -4.28; Ru -1.40 -2.33 -4.27; Ru 1.31 2.35 -4.28; N -2.52 -4.02 1.79; Ru -2.75 0.01 -4.27; Ru -1.39 2.35 -4.28; N -4.55 -1.85 1.81; Ru 5.25 0.02 -0.09; N -2.91 4.01 1.80; Ru -2.74 4.60 -0.11; N 0.39 -3.25 4.39; N 2.06 2.50 4.42; Ta 4.58 -1.31 2.94; Ta -0.44 0.12 5.81; N -3.76 1.09 4.40; N 4.15 0.36 4.40; Ru -4.11 3.91 -2.13; N 3.31 -2.52 4.42; Ru -5.46 1.57 -2.13; Ru 4.01 2.36 -4.25; Ru -0.05 -4.66 -4.25; Ru 4.00 -2.34 -4.28; Ta 3.73 -4.20 2.94; Ta -5.42 1.56 2.90; Ru -4.09 2.35 -4.25; Ta 2.48 0.83 5.81; Ta 1.64 -2.05 5.81; N -0.02 4.68 4.43; N -2.51 -3.97 4.42; Ta 0.39 2.99 5.81; Ta -1.27 -2.77 5.81; Ru 5.35 -3.11 -2.19; Ru 1.32 -0.78 -6.41; Ru -1.39 -0.77 -6.41; N -4.58 -1.80 4.42; Ru -0.03 1.56 -6.43; N -2.94 3.97 4.42; Ta -3.34 -0.60 5.81; Ta -2.52 2.28 5.82; Ru 5.36 0.00 -4.26; Ru 2.66 -4.68 -4.28; N -5.86 3.26 1.69; Ru 6.62 -2.30 -0.11; Ta -4.60 4.44 2.93; Ru 5.36 -4.67 -0.14; Ru -0.05 -3.11 -6.40; Ru 2.67 1.56 -6.41; Ru -2.74 1.57 -6.41; Ru -5.42 4.66 0.01; Ru -6.77 2.43 -0.09; N 1.23 -0.37 7.23; N -0.86 1.79 7.21; N -1.68 -1.08 7.23; Ta 4.56 -1.32 5.82; Ru 4.02 -0.77 -6.42; Ru 2.66 -3.12 -6.44; N 2.06 2.50 7.21; N 0.38 -3.24 7.23; Ta -1.69 5.16 5.82; Ta -4.18 -3.49 5.82; N -5.84 3.23 4.40; Ta 6.66 -3.50 2.94; Ta -5.43 1.56 5.82; Ru -6.80 3.93 -2.13; N -3.77 1.09 7.24; Ru 6.71 -2.33 -4.28; Ru 5.36 -4.67 -4.30; N 3.30 -2.52 7.21; Ru 5.37 1.57 -6.39; Ru 1.31 -5.47 -6.41; Ru -0.02 0.00 -8.56; N -0.02 4.68 7.20; Ta -4.60 4.44 5.81; Ta -0.44 0.12 8.70; N -4.58 -1.79 7.21; N -2.95 3.97 7.21; Ta -7.50 3.69 2.94; Ru 2.66 0.00 -8.53; Ru 5.37 -3.11 -6.46; Ru -2.73 0.00 -8.54; Ru -1.36 2.33 -8.56; Ru 1.31 -2.35 -8.57; Ru 1.32 2.35 -8.57; Ru -1.39 -2.32 -8.57; Ta 2.48 0.82 8.70; Ta 1.63 -2.05 8.70; Ta 0.37 2.99 8.69; Ta -1.28 -2.75 8.70; Ru 8.06 -4.59 -0.11; Ru 6.72 -0.77 -6.42; Ta -3.35 -0.58 8.70; Ta -2.55 2.30 8.71; Ru 4.02 -5.46 -6.46; Ru 4.03 2.35 -8.52; Ru -0.04 -4.67 -8.53; Ru -4.08 2.34 -8.52; Ru 4.00 -2.35 -8.57; N -6.67 0.36 7.24; N -5.85 3.23 7.24; Ta 4.57 -1.31 8.71; N 1.23 -0.37 9.94; N -0.86 1.82 9.84; Ru 5.37 0.00 -8.52; Ru 2.67 -4.68 -8.57; N -1.69 -1.06 9.94; Ta -7.51 3.71 5.82; Ru 8.07 -4.67 -4.28; Ta -1.70 5.18 8.69; N 2.00 2.50 9.83; Ta -5.44 1.56 8.74; N 0.37 -3.25 9.94; N -3.72 1.08 9.95; N 3.32 -2.53 9.84; Ru -1.36 -0.68 -10.64; Ru 1.40 -0.85 -10.64; Ru 8.08 -3.11 -6.44; Ru 6.73 -5.46 -6.45; Ta -4.62 4.45 8.70; Ru 0.03 1.58 -10.71; N -0.03 4.68 9.79; N -4.56 -1.84 9.83; N -2.93 4.02 9.83; Ru 2.70 1.49 -10.59; Ru -2.72 1.64 -10.60; Ru -0.13 -3.15 -10.64; Ru 6.72 -2.34 -8.57; Ru 5.38 -4.68 -8.59; Ru 4.09 -0.83 -10.60; Ru 2.66 -3.18 -10.71; Ru 5.38 1.56 -10.56; Ru 1.25 -5.45 -10.59; N -7.92 5.40 7.21; N -6.72 0.31 9.95; N -5.88 3.29 9.95; Ta -7.52 3.70 8.71; Ru 5.41 -3.13 -10.65; Ru 6.79 -0.72 -10.59; Ru 4.02 -5.44 -10.65; Ru 9.43 -5.46 -6.41; Ru 8.08 -4.66 -8.56; Ru 6.72 -5.48 -10.65; Ru 8.04 -3.08 -10.71; N -7.95 5.39 9.84; Ta -9.58 5.88 8.69; Ru 9.36 -5.49 -10.60"}, "run_times": ["relaxations with the learned potential PET-MAD, which propose the guest's sites, 3 runs (96 to 187 atoms): 156 to 236 s each on 16 vCPUs (AMD EPYC, Intel Xeon).", "r²SCAN relaxation in our DFT code, 3 runs (96 to 97 atoms): 80 to 276 s each on 8 vCPUs (AMD EPYC).", "r²SCAN single point, with a search for lower electronic states, in our DFT code, 2 runs (96 atoms): 664 to 1,119 s each on 8 vCPUs (AMD EPYC).", "PBEsol stresses of the perfect crystal, for its lattice, in our DFT code (2 atoms): 13 s on 16 vCPUs (AMD EPYC).", "PBEsol single point, with a search for lower electronic states, in our DFT code, 2 runs (96 atoms): 550 to 578 s each on 8 vCPUs (AMD EPYC).", "RPBE stresses of the perfect crystal, for its lattice, in our DFT code (2 atoms): 13 s on 16 vCPUs (AMD EPYC).", "RPBE single point, with a search for lower electronic states, in our DFT code, 2 runs (96 atoms): 554 to 588 s each on 8 vCPUs (AMD EPYC, Intel Xeon).", "r²SCAN relaxation in our DFT code, 12 runs (187 to 188 atoms): 309 to 2,812 s each on 16 vCPUs (AMD EPYC, AMD EPYC 9755, Intel Xeon, Intel Xeon 6975P-C, Intel Xeon Platinum 8488C).", "r²SCAN single point, with a search for lower electronic states, in our DFT code, in which at least one calculation stopped for want of memory, 2 runs (187 atoms): 106 to 2,341 s each on 16 vCPUs (AMD EPYC).", "r²SCAN single point, with a search for lower electronic states, in our DFT code, 2 runs (187 atoms): 135 to 385 s each on one H200.", "r²SCAN single point, with a search for lower electronic states, in our DFT code, 6 runs (187 atoms): 1,601 to 3,109 s each on 16 vCPUs (AMD EPYC, AMD EPYC 9R45, Intel Xeon).", "r²SCAN single point, with a search for lower electronic states, in our DFT code (187 atoms): 3,670 s on 32 vCPUs (AMD EPYC 9755).", "PBEsol single point, with a search for lower electronic states, in our DFT code (187 atoms): 991 s on 16 vCPUs (Intel Xeon).", "PBEsol single point, with a search for lower electronic states, in our DFT code, 2 runs (187 atoms): 44 to 80 s each on one H200.", "RPBE single point, with a search for lower electronic states, in our DFT code (187 atoms): 1,309 s on 16 vCPUs (Intel Xeon).", "RPBE single point, with a search for lower electronic states, in our DFT code, 2 runs (187 atoms): 51 to 85 s each on one H200.", "r²SCAN relaxation in our DFT code (187 atoms): 21 s on one H200.", "r²SCAN relaxation in our DFT code (187 atoms): 22 s on one H100.", "r²SCAN single point, with a search for lower electronic states, in our DFT code, 2 runs (187 to 188 atoms): 336 to 462 s each on one H100.", "PBEsol single point, with a search for lower electronic states, in our DFT code, 2 runs (187 to 188 atoms): 52 to 79 s each on one H100.", "RPBE single point, with a search for lower electronic states, in our DFT code, 2 runs (187 to 188 atoms): 69 to 87 s each on one H100."]}